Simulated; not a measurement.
{"formula": "Ga3AlP4", "space_group": "P-43m", "property": "a dopant's or impurity's charge states, levels and formation energy", "of": {"defect": "Mn on Al's site"}, "series": ["Guests on Al's site in Ga3AlP4 (P-43m)", "Mn on Al's site in different crystals"], "results": {"r²SCAN": {"method": {"name": "r²SCAN supercell at one k-point, searched from several starting structures in PBEsol, corrected for its size, and set against HSE06's band edges, with the energies of the states that are stable or nearly so from a larger supercell of 96 atoms", "program": "VASP 6.6.1 for the supercells and the alignment of the band edges, and our DFT code for the host's permittivities, gap in HSE06 and competing phases, with our own scripts for the search, the relaxations and the size correction", "known_error": "As it's run here, against 45 measured levels of 3d metals on a site (19 in Si or Ge), this method was 0.21 eV off on average, or 17% of the gap (101% at worst), and mostly too high, where guessing mid-gap is 24% off. Any that it didn't find in the gap (8) count as at its edge. That missed our pass mark, since it often mistook the change from one guest to another. As it's run here, 30 levels of 3d metals were 0.19 eV from measured ones on average, or 22% of their mean depth, and mostly too high. Any that it didn't find in the gap (1) count as at its edge. The tests of the method as it's run here weren't blind: the calculation, and our rules for which values count, were refined after results on those cases had been seen, though nothing was fitted to them. With earlier builds and no larger supercell, a blind test passed our mark on 28 levels of Ti to Cu, nearly all in tetrahedral semiconductors, whose depths were 0.18 eV from measured ones on average (21% of the mean depth), though both in gaps of over 3.5 eV were 0.8 eV too high. Formation energies were checked only for 8 interstitial 3d metals in Si, and were 0.43 eV (16%) from measured ones on average, and mostly too low.", "formation_energies": "They are VASP's, all lowered by 0.02 eV, which is our DFT code's difference from it on single points at a charge of −1, each with its own elements. That is because VASP's PAW files here are lighter."}, "values": {"host_band_gap_in_HSE06_eV": 2.29, "stable_charges": [1, 0, -1], "transition_levels": [{"charges": "+1/0", "above_valence_band_eV": 0.3, "below_conduction_band_eV": 1.98}, {"charges": "0/-1", "above_valence_band_eV": 0.7, "below_conduction_band_eV": 1.59}], "formation_energy_with_fermi_level_at_valence_band_top_eV": {"+1": 0.87, "0": 1.17, "-1": 1.87, "-2": 4.52}, "formation_energy_with_fermi_level_in_mid_gap_eV": 0.73, "growth_for_these_energies": {"favours_the_defect": "most", "chemical_potentials_from_elements_at_0_K_eV": {"Mn": -0.68, "Al": -0.93}, "in_equilibrium_with": ["solid MnP (structure from our own calculations)", "solid AlP from the Materials Project"]}, "unpaired_electrons": {"+1": 3, "0": 4, "-1": 5}, "capture_of_a_carrier": {"charge_before": 0, "captures": "electron", "zero_phonon_line_eV": 1.59, "relaxation_energy_eV": 0.13, "mean_phonon_energy_meV": 31, "huang_rhys_factor": 4.0, "classical_barrier_to_nonradiative_capture_eV": 4.26, "emission_peak_if_radiative_eV": 1.46, "emission_width_at_300_K_eV": 0.2}}, "bader_charges": {"method": "Bader's partition of r²SCAN's density in our DFT code, on VASP's structures and spins, in units of e. They are usually much smaller than formal charges.", "by_the_cell's_charge": {"+1": {"guest": 0.98, "atom_that_it_replaces": 2.21, "nearest_neighbours": [{"element": "P", "count": 4, "mean_charge": -0.87, "in_the_perfect_crystal": -1.24}]}, "0": {"guest": 1.01, "atom_that_it_replaces": 2.21, "nearest_neighbours": [{"element": "P", "count": 4, "mean_charge": -0.95, "in_the_perfect_crystal": -1.24}]}, "−1": {"guest": 1.0, "atom_that_it_replaces": 2.21, "nearest_neighbours": [{"element": "P", "count": 4, "mean_charge": -1.02, "in_the_perfect_crystal": -1.24}]}}}, "second_code": {"method": "Our DFT code repeated the stable states in r²SCAN as single points on VASP's structures and spins, with its own PAW files and its own energies of the elements. It then searched each for a lower electronic state, with the spin free and the atoms held. The structures, the band edges, any change in a larger supercell and any hydrogen-like estimate are taken from the first calculation, so those aren't checked.", "levels_above_valence_band": {"(+1/0)": {"VASP_eV": 0.3, "dft_eV": 0.31, "difference_as_percent_of_the_gap": 0.3}, "(0/−1)": {"VASP_eV": 0.7, "dft_eV": 0.69, "difference_as_percent_of_the_gap": -0.1}}, "formation_energy_from_the_elements_in_mid_gap": {"VASP_eV": 0.99, "dft_eV": 0.98, "difference_as_percent": -1.7}, "search_by_charge": {"+1": "It found no state more than 0.05 eV lower.", "0": "It found no state more than 0.05 eV lower.", "−1": "It found no state more than 0.05 eV lower."}}}, "HSE06": {"method": {"name": "HSE06 supercell at one k-point, with the atoms relaxed from where r²SCAN left them after a search in PBEsol, and corrected for its size, with r²SCAN's changes of energy in a larger supercell of 96 atoms", "program": "Our DFT code, after the semilocal runs in VASP 6.6.1, with our own scripts for the search, the relaxations and the size correction", "known_error": "As it's run here, against 45 measured levels of 3d metals on a site (19 in Si or Ge), this method was 0.18 eV off on average, or 16% of the gap (101% at worst), where guessing mid-gap is 24% off. Any that it didn't find in the gap (7) count as at its edge. That missed our pass mark, since it often mistook the change from one guest to another. As it's run here, 30 levels of 3d metals were 0.18 eV from measured ones on average, or 21% of their mean depth. Any that it didn't find in the gap (5) count as at its edge. The tests of the method as it's run here weren't blind: the calculation, and our rules for which values count, were refined after results on those cases had been seen, though nothing was fitted to them."}, "values": {"host_band_gap_eV": 2.29, "stable_charges": [1, 0, -1], "transition_levels": [{"charges": "+1/0", "above_valence_band_eV": 0.06, "below_conduction_band_eV": 2.23}, {"charges": "0/-1", "above_valence_band_eV": 0.43, "below_conduction_band_eV": 1.86}], "capture_of_a_carrier": {"charge_before": 0, "captures": "electron", "zero_phonon_line_eV": 1.86, "relaxation_energy_eV": 0.11, "mean_phonon_energy_meV": 32, "huang_rhys_factor": 3.6, "classical_barrier_to_nonradiative_capture_eV": 6.79, "emission_peak_if_radiative_eV": 1.75, "emission_width_at_300_K_eV": 0.19}}}, "DD-RSH-CAM": {"method": {"name": "DD-RSH-CAM supercell at one k-point, with the atoms relaxed from where r²SCAN left them after a search in PBEsol, and corrected for its size, with r²SCAN's changes of energy in a larger supercell of 96 atoms", "program": "Our DFT code, after the semilocal runs in VASP 6.6.1, with our own scripts for the search, the relaxations and the size correction", "known_error": "As it's run here, against 42 measured levels of 3d metals on a site (19 in Si or Ge), this method was 0.23 eV off on average, or 19% of the gap (89% at worst), where guessing mid-gap is 24% off. Any that it didn't find in the gap (7) count as at its edge. That missed our pass mark, since it often mistook the change from one guest to another. It gave no value for 3 more. As it's run here, 27 levels of 3d metals were 0.44 eV from measured ones on average, or 51% of their mean depth. We count that as a miss. Any that it didn't find in the gap (7) count as at its edge. It gave no value for 3 more, which may be the harder ones. The tests of the method as it's run here weren't blind: the calculation, and our rules for which values count, were refined after results on those cases had been seen, though nothing was fitted to them."}, "values": {"stable_charges": null, "transition_levels": null}}}, "formation_energy_from_the_elements_in_mid_gap": {"about": "The guest comes from its element at 0 K, and any atom that it replaces returns to its own, so no compound limits their chemical potentials. The Fermi level is in the middle of HSE06's gap, and each method has its own lowest charge there. The elements have r²SCAN's structures and magnetic orders in each method, but for weak moments and moves worth under 0.05 eV, and any change that r²SCAN found in a larger supercell is added in each. Unless it's noted otherwise, the r²SCAN and rev-vdW-DF2 values are VASP's, shifted by our DFT code's difference from it on single points in r²SCAN. The HSE06 value comes from the same code and supercells as its levels, with no dispersion forces. The rev-vdW-DF2 value comes from single points in VASP on r²SCAN's structures and spins, at each charge within 0.5 eV of the lowest in r²SCAN. HSE06's and rev-vdW-DF2's formation energies haven't been checked against measurements. HSE06's value rests on elemental Mn, and a hybrid is poorly suited to a magnetic metal.", "r²SCAN": {"program": "VASP, shifted towards our DFT code", "charge": -1, "energy_eV": 0.98}, "HSE06": {"program": "our DFT code", "charge": -1, "energy_eV": 0.49, "by_charge_with_fermi_level_at_valence_band_top_eV": {"+1": 1.14, "0": 1.2, "−1": 1.63}}, "rev-vdW-DF2": {"program": "VASP, shifted towards our DFT code", "charge": -1, "energy_eV": 1.58}, "agreement": {"on_the_sign": "they agree", "spread_eV": 1.09, "spread_as_percent_of_the_mean_size": 107}}, "explaining_quantities": {"about": "These are for the first supercell, and the charges that came out stable, except those whose energy is only an estimate. Each functional relaxes from the last one's structure, and stops once it's predicted to gain under 8 meV more (16 in r²SCAN, after its first step), so distances may be a few hundredths of an Å off its own minimum, or still the last one's. One k-point can split bonds that should be equal, by as much as 6% for a soft centre in a narrow gap, and so a splitting of that size doesn't show a real distortion. A guest's move off its site may be false too. Orbitals are Kohn–Sham ones at the supercell's one k-point, which misses the band edges, and count from that functional's own valence-band top with no correction for the cell's charge, so they aren't transition levels. The nearest atoms needn't all be bonded.", "host_band_edges_on_r²SCAN's_structure_with_the_mean_potentials_aligned": {"r²SCAN": {"valence_band_top_eV": 0.0, "conduction_band_bottom_eV": 1.89}, "HSE06": {"valence_band_top_eV": -0.26, "conduction_band_bottom_eV": 2.03}}, "host_static_permittivity_in_r²SCAN_principal_values": [10.9, 10.9, 10.9], "r²SCAN": {"moments_and_shares": "within VASP's atomic spheres", "nearest_atoms_of_the_replaced_atom_Å": {"P": [2.36, 2.36, 2.36, 2.36]}, "by_charge": {"+1": {"nearest_atoms_Å": {"P": [2.32, 2.32, 2.33, 2.33]}, "guest_off_its_site_Å": 0.05, "largest_move_of_a_host_atom_Å": 0.09, "the_cell's_moment_μB": 3, "moment_on_the_guest_μB": 3.39, "highest_filled_orbital": {"eV": -0.23, "percent_on_the_guest": 28}, "lowest_empty_orbital": {"eV": 0.11, "percent_on_the_guest": 35}}, "0": {"nearest_atoms_Å": {"P": [2.36, 2.36, 2.36, 2.36]}, "guest_off_its_site_Å": 0.0, "largest_move_of_a_host_atom_Å": 0.08, "the_cell's_moment_μB": 4, "moment_on_the_guest_μB": 3.77, "highest_filled_orbital": {"eV": -0.06, "percent_on_the_guest": 31}, "lowest_empty_orbital": {"eV": 0.27, "percent_on_the_guest": 39}}, "-1": {"nearest_atoms_Å": {"P": [2.4, 2.4, 2.4, 2.4]}, "guest_off_its_site_Å": 0.0, "largest_move_of_a_host_atom_Å": 0.04, "the_cell's_moment_μB": 5, "moment_on_the_guest_μB": 4.15, "highest_filled_orbital": {"eV": 0.15, "percent_on_the_guest": 37}, "lowest_empty_orbital": {"eV": 2.09, "percent_on_the_guest": 29}}}}, "HSE06": {"moments_and_shares": "Hirshfeld's and Voronoi's, in our DFT code", "nearest_atoms_of_the_replaced_atom_Å": {"P": [2.36, 2.36, 2.36, 2.36]}, "by_charge": {"+1": {"nearest_atoms_Å": {"P": [2.37, 2.38, 2.4, 2.41]}, "guest_off_its_site_Å": 0.04, "largest_move_of_a_host_atom_Å": 0.08, "the_cell's_moment_μB": 3, "moment_on_the_guest_μB": 3.94, "highest_filled_orbital": {"eV": -0.4, "percent_on_the_guest": 11}, "lowest_empty_orbital": {"eV": 0.27, "percent_on_the_guest": 17}}, "0": {"nearest_atoms_Å": {"P": [2.39, 2.39, 2.39, 2.4]}, "guest_off_its_site_Å": 0.0, "largest_move_of_a_host_atom_Å": 0.09, "the_cell's_moment_μB": 4, "moment_on_the_guest_μB": 4.12, "highest_filled_orbital": {"eV": -0.24, "percent_on_the_guest": 13}, "lowest_empty_orbital": {"eV": 0.46, "percent_on_the_guest": 21}}, "-1": {"nearest_atoms_Å": {"P": [2.42, 2.42, 2.42, 2.42]}, "guest_off_its_site_Å": 0.0, "largest_move_of_a_host_atom_Å": 0.06, "the_cell's_moment_μB": 5, "moment_on_the_guest_μB": 4.43, "highest_filled_orbital": {"eV": -0.09, "percent_on_the_guest": 17}, "lowest_empty_orbital": {"eV": 2.57, "percent_on_the_guest": 5}}}}, "DD-RSH-CAM": {"moments_and_shares": "Hirshfeld's and Voronoi's, in our DFT code", "nearest_atoms_of_the_replaced_atom_Å": {"P": [2.35, 2.35, 2.35, 2.35]}, "by_charge": {"+1": {"is_settled": false, "nearest_atoms_Å": {"P": [2.42, 2.45, 2.48, 2.49]}, "guest_off_its_site_Å": 0.02, "largest_move_of_a_host_atom_Å": 0.13, "the_cell's_moment_μB": 3, "moment_on_the_guest_μB": 4.38, "highest_filled_orbital": {"eV": -0.43, "percent_on_the_guest": 9}, "lowest_empty_orbital": {"eV": 0.33, "percent_on_the_guest": 11}}, "0": {"is_settled": false, "nearest_atoms_Å": {"P": [2.44, 2.45, 2.45, 2.45]}, "guest_off_its_site_Å": 0.0, "largest_move_of_a_host_atom_Å": 0.12, "the_cell's_moment_μB": 4, "moment_on_the_guest_μB": 4.47, "highest_filled_orbital": {"eV": -0.27, "percent_on_the_guest": 10}, "lowest_empty_orbital": {"eV": 0.38, "percent_on_the_guest": 13}}, "-1": {"is_settled": false, "nearest_atoms_Å": {"P": [2.45, 2.45, 2.45, 2.45]}, "guest_off_its_site_Å": 0.0, "largest_move_of_a_host_atom_Å": 0.1, "the_cell's_moment_μB": 5, "moment_on_the_guest_μB": 4.62, "highest_filled_orbital": {"eV": -0.18, "percent_on_the_guest": 11}, "lowest_empty_orbital": {"eV": 2.72, "percent_on_the_guest": 2}}}}}, "structure": {"host": {"relaxed_in": "r²SCAN", "relaxed_by": "our DFT code", "cell": {"a": 5.459}, "sites": [["Ga", "3c", 0, 0.5, 0.5], ["Al", "1a", 0, 0, 0], ["P", "4e", 0.25, 0.25, 0.25]], "starting_structure": "an ordered model of a disordered alloy, made by putting other elements into a structure from the Materials Project or the Crystallography Open Database and relaxing it with the learned potential PET-OMat"}, "defect_in_r²SCAN": {"supercell_vectors_Å": [[-5.459, -5.459, 5.459], [-5.459, 5.459, 5.459], [-5.459, 0.0, -10.919]], "the_16_nearest_atoms_from_the_guest_by_charge_Å": {"+1": [["P", 1.42, -1.25, -1.33], ["P", -1.41, -1.24, 1.35], ["P", -1.38, 1.37, -1.28], ["P", 1.37, 1.36, 1.3], ["Ga", -0.04, -2.64, -2.69], ["Ga", 0.05, -2.64, 2.7], ["Ga", -2.76, -2.67, -0.01], ["Ga", 0.02, 2.75, -2.69], ["Ga", 2.77, -2.68, 0.02], ["Ga", -0.02, 2.75, 2.7], ["Ga", -2.76, 0.02, -2.71], ["Ga", 2.76, 0.01, 2.72], ["Ga", 2.77, 0.07, -2.76], ["Ga", -2.77, 0.07, 2.77], ["Ga", 2.76, 2.78, -0.04], ["Ga", -2.77, 2.79, 0.04]], "0": [["P", -1.4, -1.3, 1.39], ["P", 1.4, -1.3, -1.39], ["P", 1.39, 1.3, 1.4], ["P", -1.4, 1.3, -1.39], ["Ga", 2.72, 2.69, 0.0], ["Ga", 0.01, -2.69, 2.72], ["Ga", 0.0, 2.69, -2.72], ["Ga", -2.72, -2.69, -0.01], ["Ga", 0.0, 2.69, 2.72], ["Ga", 0.0, -2.69, -2.73], ["Ga", -2.72, 2.69, 0.0], ["Ga", 2.73, -2.69, 0.0], ["Ga", 2.77, -0.01, 2.77], ["Ga", -2.77, -0.01, -2.77], ["Ga", -2.78, 0.0, 2.77], ["Ga", 2.78, 0.0, -2.77]], "-1": [["P", -1.38, -1.39, 1.38], ["P", 1.39, 1.38, 1.39], ["P", 1.38, -1.39, -1.38], ["P", -1.38, 1.38, -1.39], ["Ga", 0.02, 2.72, 2.72], ["Ga", -2.73, -0.03, 2.72], ["Ga", -2.72, 2.72, -0.02], ["Ga", -0.01, 2.72, -2.73], ["Ga", 2.73, 2.72, 0.02], ["Ga", 2.73, 0.02, 2.73], ["Ga", -2.72, 0.02, -2.73], ["Ga", 2.73, -0.03, -2.73], ["Ga", -2.73, -2.74, 0.02], ["Ga", -0.02, -2.74, 2.73], ["Ga", 2.73, -2.74, -0.03], ["Ga", 0.03, -2.74, -2.74]]}}}, "notes": {"on all the methods": ["Charges from +4 to −4 were calculated, in a supercell of 48 atoms whose images lie 9.5 Å apart. There, at one mean-value k-point, away from Γ, VASP relaxed 73 defect structures with PBEsol, and then, with r²SCAN, the best at each charge that the defect held. A relaxation stops, often at its first step in the second functional, once it is predicted to gain under 4 meV more in the first or 8 meV in the second (16 after its first step), and that gain is counted. One that runs out of steps may have up to 50 meV left. The size correction (after Kumagai and Oba) uses a static permittivity of 10.9. Of the structures in PBEsol, 28 began from random distortions, at charges of +2, +1, 0, −1 and −2. Where PBEsol left other forms near the best there, the lowest few were relaxed in r²SCAN too. That stage found no clearly lower state that is counted.", "Every value leaves out spin–orbit coupling, which in r²SCAN narrows the host's gap by 0.02 eV (1%).", "The host was relaxed with its symmetry kept. On a coarser k-mesh that both codes took, VASP's gap with the supercell's PAW files differs from our DFT code's in HSE06 by +0.000 eV (+0.0%), and in DD-RSH-CAM by +0.007 eV (+0.3%).", "DD-RSH-CAM's share of exact exchange comes from the electronic permittivity in r²SCAN, and wasn't made self-consistent. Fitted to the screening in the random-phase approximation on r²SCAN's bands, its inverse range is 1.25 Å⁻¹.", "The search can still miss a lower structure. In 91 settled defects of a random sample, twelve further random starting structures at each charge that they held lowered the least energy at some Fermi level by over 0.1 eV in 11, in r²SCAN's first supercell. The median of those falls was 0.4 eV (17% of the gap), and the largest 1.9 eV. Counting unstable charges too, 27 of 424 states fell by over 0.1 eV. This record's values include no such further random structures.", "To scale any error here, 0.1 eV is 4.4% of this crystal's gap in HSE06. The tests and other runs of ours that the methods' notes cite mostly used earlier builds of the programs."], "on r²SCAN": ["Aligned by the mean electrostatic potential, HSE06's valence-band top lies 0.26 eV below r²SCAN's, and its conduction-band bottom 0.14 eV above r²SCAN's, whose gap is 1.89 eV with the supercell's settings. Unless it is said below, a deep level stays put while those edges move, so its depth changes by that edge's shift.", "With r²SCAN, VASP also relaxed the states that are stable or nearly so in a larger supercell, of 96 atoms whose images lie 13.4 Å apart, and corrected them likewise. That changed their energies by −0.34 eV at +1, −0.16 eV at 0 and −0.01 eV at −1. The results include those changes, while the structures are the first cell's. Any other charge takes the change of the nearest one that was repeated. Counting from the valence-band top, the first cell alone gave (+1/0) at 0.12 eV; (0/−1) at 0.55 eV. A still larger cell might move (+1/0) and (0/−1) by up to as much again, either way.", "At a charge of +1, with three unpaired electrons and 85% of the atoms' spin on one Mn, it has 4 P at 2.32 Å, where Al had 4 P at 2.36 Å. At a charge of 0, with four unpaired electrons and 91% of the atoms' spin on one Mn, it has 4 P at 2.36 Å, where Al had 4 P at 2.36 Å. At a charge of −1, with five unpaired electrons and 94% of the atoms' spin on one Mn, it has 4 P at 2.40 Å, where Al had 4 P at 2.36 Å.", "These energies put the crystal 3 meV per atom above its competing phases of other formulas, which is within the functional's error, so it is taken as level with them, which narrows the chemical potentials' range or fixes them.", "At a charge of 0 the defect can capture an electron from the conduction-band bottom, which frees 1.59 eV. The atoms then move, by 2.1 amu^½ Å in mass-weighted distance, and give 0.13 eV to phonons, so the emission peaks at 1.46 eV. That relaxation includes its change of −0.10 eV from the first supercell to the larger one in r²SCAN. Of the first supercell's 0.23 eV, 0.05 eV is the correction for the cell's size, mostly for the ions' polarisation beyond it. The motion and its forces are only those within the cell. By the forces that set off that motion, the phonons' mean energy is 31 meV, and so the Huang–Rhys factor is 4.0. That makes the band 0.15 eV wide at half its height in the cold, and 0.20 eV at 300 K. The two states' parabolas cross 4.3 eV up, which is the classical barrier to capture without light. Any error in HSE06's gap passes into these energies. Stiff modes rule the phonons' mean energy, so the Huang–Rhys factor is a lower bound. This isn't the light of a transition within Mn's own d or f shells, which wasn't calculated. In our tests of an earlier version of this method in GaN, emission peaks were 0.15 to 0.9 eV too low, or 4 to 26% of its gap.", "Where Mn has a partly filled d or f shell, its levels are less sure, since r²SCAN misplaces such a shell.", "With the Fermi level at the valence-band top, the formation energy is 7.68 eV at a charge of −3 and 11.28 eV at −4. By these runs those charges are never stable, and in a larger cell the defect may not keep them.", "No formation energy is given at a charge of +4, where the spin that lay lowest in PBEsol had some of its charge in a band, so that the one that was kept may be an excited state.", "With the Fermi level less than 0.41 eV below the conduction-band bottom its energy is below zero, so it would form until it had pushed the Fermi level back.", "The chemical potentials rest on energies at 0 K in r²SCAN, by our DFT code, of the elements, the host and any competing phases, each relaxed within its symmetry and searched for lower magnetic states in small cells. Those phases were picked from lists of known and predicted crystals by earlier calculations and learned potentials' estimates, so one may have been missed. Unmeasured cells that seem to be only the host with a little of the guest weren't counted.", "The formation energy depends only on the difference between the two chemical potentials, and other pairs may give the same.", "Only the nearest neighbours are listed, so longer bonds may be left out."], "on HSE06": ["Our DFT code then relaxed the perfect cell and ten of the defect's structures in HSE06, on the same lattice. The perfect cell's atoms hardly moved. The valence-band top and the gap of 2.29 eV are HSE06's by our DFT code for the crystal's own cell, whose atoms were relaxed likewise, but on a k-mesh and with its symmetry kept. That hardly changed the gap.", "At each structure's end our DFT code searched for a lower electronic state, with the net spin free. The atoms were held in that search, so it can miss a state that is lower only once they have moved. At a charge of +4 it found a state 1.21 eV lower, with a net moment of 2.0 μB, which isn't counted, since a carrier is in a band or a wide orbital there, which gains too much by exchange with itself in so small a cell.", "With r²SCAN, VASP also relaxed the states that are stable or nearly so in a larger supercell, of 96 atoms whose images lie 13.4 Å apart, and corrected them likewise. That changed their energies by −0.34 eV at +1, −0.16 eV at 0 and −0.01 eV at −1. HSE06 wasn't run in that cell, and its energies at those charges are given the same changes. A still larger cell might move a level by up to as much again, either way. Any other charge takes the change of the nearest one that was repeated.", "As the Fermi level rises through the gap, the defect's charge goes from +1 to 0, then −1. (+1/0) lies 0.06 eV above the valence-band top and 2.23 eV below the conduction-band bottom. (0/−1) lies 0.43 eV above the valence-band top and 1.86 eV below the conduction-band bottom.", "Counting from the valence-band top, the study from r²SCAN's energies, in the same gap, has (+1/0) at 0.30 eV; (0/−1) at 0.70 eV.", "At a charge of +1, with three unpaired electrons and 80% of the atoms' spin on one Mn, it has 4 P at 2.37 to 2.41 Å, where Al had 4 P at 2.36 Å. At a charge of 0, with four unpaired electrons and 92% of the atoms' spin on one Mn, it has 4 P at 2.39 Å, where Al had 4 P at 2.36 Å. At a charge of −1, with five unpaired electrons and 89% of the atoms' spin on one Mn, it has 4 P at 2.42 Å, where Al had 4 P at 2.36 Å.", "In HSE06 some of the charge is in a band at a charge of −2, −3 and −4, so those are left out.", "The defect's own relaxation in HSE06 gained 0.02 eV at +4, 0.15 eV at +2, 0.07 eV at +1, 0.03 eV at 0 and 0.01 eV at −1.", "At a charge of 0 the defect can capture an electron from the conduction-band bottom, which frees 1.86 eV. The atoms then move, by 2.3 amu^½ Å in mass-weighted distance, and give 0.11 eV to phonons, so the emission peaks at 1.75 eV. That relaxation includes its change of −0.10 eV from the first supercell to the larger one in r²SCAN. Of the first supercell's 0.21 eV, 0.05 eV is the correction for the cell's size, mostly for the ions' polarisation beyond it. The motion and its forces are only those within the cell. By the forces that set off that motion, the phonons' mean energy is 32 meV, and so the Huang–Rhys factor is 3.6. That makes the band 0.14 eV wide at half its height in the cold, and 0.19 eV at 300 K. The two states' parabolas cross 6.8 eV up, which is the classical barrier to capture without light. Any error in HSE06's gap passes into these energies. Stiff modes rule the phonons' mean energy, so the Huang–Rhys factor is a lower bound. This isn't the light of a transition within Mn's own d or f shells, which wasn't calculated. This hybrid's light, as it's calculated here, wasn't checked against measurement.", "Where Mn has a partly filled d or f shell, its levels are less sure, since its starting structures and spins come from semilocal functionals, and a hybrid too can misplace such a shell.", "The level (+1/0) lies so near the valence-band top that the charge +1 may not be stable.", "Only the nearest neighbours are listed, so longer bonds may be left out."], "on DD-RSH-CAM": ["Our DFT code then relaxed the perfect cell and ten of the defect's structures in DD-RSH-CAM, on the same lattice. The perfect cell's atoms moved by up to 0.01 Å, which gained 0.01 eV, and the defect's structures were given the same moves beforehand. The valence-band top and the gap of 2.38 eV are DD-RSH-CAM's by our DFT code for the crystal's own cell, whose atoms were relaxed likewise, but on a k-mesh and with its symmetry kept. That widened the gap by 0.01 eV. DD-RSH-CAM's share of exact exchange falls from 100% at short range to 11% at long range, which is the inverse of the crystal's electronic permittivity, and is half way between at 0.4 Å.", "At each structure's end our DFT code searched for a lower electronic state, with the net spin free. The atoms were held in that search, so it can miss a state that is lower only once they have moved. For the states that count it found none more than 0.03 eV lower.", "With r²SCAN, VASP also relaxed the states that are stable or nearly so in a larger supercell, of 96 atoms whose images lie 13.4 Å apart, and corrected them likewise. That changed their energies by −0.34 eV at +1, −0.16 eV at 0 and −0.01 eV at −1. DD-RSH-CAM wasn't run in that cell, and its energies at those charges are given the same changes. A still larger cell might move a level by up to as much again, either way. Any other charge takes the change of the nearest one that was repeated.", "Its levels in DD-RSH-CAM aren't settled, since at a charge of +1 a carrier has a wide orbital, which in so small a cell gains up to 0.2 eV too much by exchange with itself.", "Counting from the valence-band top, the study from r²SCAN's energies, in HSE06's gap of 2.3 eV, has (+1/0) at 0.30 eV; (0/−1) at 0.70 eV. That puts (+1/0) 1.98 eV and (0/−1) 1.59 eV below HSE06's conduction-band bottom.", "These further numbers aren't settled. By DD-RSH-CAM's own states, at +4, +2, +1, 0, −1, −2, −3 and −4, (+1/0) lies 0.09 eV above the valence-band top, and (0/−1) lies 0.36 eV above the valence-band top. The energy of so spread a hole depends on the cell. At its one k-point, the perfect crystal's highest filled level lies 0.63 eV below the valence-band top, and the hole gains up to 0.21 eV by exchange with itself."]}, "run_times": ["HSE06 single point, with a search for lower states, in our DFT code, 2 runs (48 atoms): 100 to 260 s each on 8 vCPUs (AMD EPYC, Intel Xeon).", "HSE06 relaxation, with a search for lower states, in our DFT code, 11 runs (48 atoms): 170 to 757 s each on 8 vCPUs (AMD EPYC, Intel Xeon).", "HSE06 band edges of the host in our DFT code, 2 runs (8 atoms): 13 s each on 16 vCPUs (AMD EPYC).", "HSE06 relaxation of the host's own cell in our DFT code (8 atoms): 9 s on 8 vCPUs (AMD EPYC).", "DD-RSH-CAM single point, with a search for lower states, in our DFT code (48 atoms): 170 s on 8 vCPUs (Intel Xeon).", "DD-RSH-CAM relaxation, with a search for lower states, in our DFT code, 11 runs (48 atoms): 154 to 1,422 s each on 8 vCPUs (AMD EPYC, Intel Xeon).", "DD-RSH-CAM band edges of the host in our DFT code, 2 runs (8 atoms): 11 s each on 16 vCPUs (AMD EPYC).", "DD-RSH-CAM relaxation of the host's own cell in our DFT code (8 atoms): 35 s on 8 vCPUs (Intel Xeon).", "HSE06 single point of a reference in our DFT code, 2 runs (1 to 29 atoms): 7 to 716 s each on 8 vCPUs (AMD EPYC).", "r²SCAN single point, with a search for lower states, in our DFT code, 4 runs (48 atoms): 41 to 89 s each on 8 vCPUs (AMD EPYC, Intel Xeon).", "r²SCAN single point of a reference in our DFT code, 2 runs (1 to 29 atoms): 4 to 75 s each on 8 vCPUs (AMD EPYC)."]}